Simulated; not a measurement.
{"series": "Ions by the loss of X from Sn(NEt2)X3, in the gas", "what_changes": "the ligand X", "about": "These values are gathered from the members' own records, and the series may have further members that aren't given here. A pair of members is compared in the methods that have both. The methods disagree on it if two put it in opposite orders, each by more than any stated margin, and it's otherwise too close to tell if one is within that margin. Signs are counted likewise. A percentage is null where the mean size is within the margin. Agreement between methods doesn't show that they're right.", "quantities": [{"quantity": "the threshold at 0 K of dissociative attachment, with the electron on what is lost, in eV", "methods_and_checks": ["A threshold is the least energy that an electron has to bring for the parts at rest, with no barrier or resonance calculated, and a negative one means that the step gives out energy. Single points in PySCF, in a triple-zeta basis with diffuse functions (quadruple zeta for CCSD(T)), on ωB97X-D3(BJ) structures, with a shared spin–orbit shift and, unless the value is vertical, zero-point energy. A member may never have been made. Each ion has the lowest form that any start reached. Other isomers weren't searched for, and may lie lower. Thresholds of attachment aren't checked against measurements."], "members": [{"member": "e⁻ + SnH3(NEt2) → SnH2(NEt2) + H⁻ (X = H)", "ωB97M-V": 2.26, "PBE0-D3(BJ)": 2.27, "r²SCAN-D4": 2.13, "B2GP-PLYP-D3(BJ)": 2.41, "CCSD(T)": 2.32}, {"member": "e⁻ + SnMe3(NEt2) → SnMe2(NEt2) + CH3⁻ (X = Me)", "ωB97M-V": 2.82, "PBE0-D3(BJ)": 2.79, "r²SCAN-D4": 2.61, "B2GP-PLYP-D3(BJ)": 2.81}, {"member": "e⁻ + SnCl3(NEt2) → SnCl2(NEt2) + Cl⁻ (X = Cl)", "ωB97M-V": -0.25, "PBE0-D3(BJ)": -0.3, "r²SCAN-D4": -0.43, "B2GP-PLYP-D3(BJ)": -0.25}], "agreement": {"margin": 0.05, "all methods": {"on_each_member's_sign": {"agree": 3, "disagree": 0}, "on_each_pair's_order": {"agree": 3, "disagree": 0}}, "PBE0-D3(BJ) against ωB97M-V": {"on_each_member's_sign": {"agree": 3, "disagree": 0}, "on_each_pair's_order": {"agree": 3, "disagree": 0}, "mean_difference": -0.0233, "mean_absolute_difference_as_percent_of_the_mean_size": 1.7, "mean_absolute_difference_in_changes_between_members_as_percent_of_their_mean_size": 2.0}, "r²SCAN-D4 against ωB97M-V": {"on_each_member's_sign": {"agree": 3, "disagree": 0}, "on_each_pair's_order": {"agree": 3, "disagree": 0}, "mean_difference": -0.173, "mean_absolute_difference_as_percent_of_the_mean_size": 9.8, "mean_absolute_difference_in_changes_between_members_as_percent_of_their_mean_size": 2.6}, "B2GP-PLYP-D3(BJ) against ωB97M-V": {"on_each_member's_sign": {"agree": 3, "disagree": 0}, "on_each_pair's_order": {"agree": 3, "disagree": 0}, "mean_difference": 0.0467, "mean_absolute_difference_as_percent_of_the_mean_size": 3.0, "mean_absolute_difference_in_changes_between_members_as_percent_of_their_mean_size": 5.2}}}, {"quantity": "the threshold at 0 K of dissociative ionisation, in eV", "methods_and_checks": ["A threshold is the least energy that an electron has to bring for the parts at rest, with no barrier or resonance calculated, and a negative one means that the step gives out energy. Single points in PySCF, in a triple-zeta basis with diffuse functions (quadruple zeta for CCSD(T)), on ωB97X-D3(BJ) structures, with a shared spin–orbit shift and, unless the value is vertical, zero-point energy. A member may never have been made. Each ion has the lowest form that any start reached. Other isomers weren't searched for, and may lie lower. The check that follows covers only the members that are marked as within it. On 16 measured thresholds of dissociative ionisation (of halomethanes, three hydrides and three carbonyls), ωB97M-V is off by a mean of 0.25 eV (2.1%), which passes the limit of 3% that was set beforehand, as do its trends."], "members": [{"member": "e⁻ + SnH3(NEt2) → SnH2(NEt2)⁺ + H + 2 e⁻ (X = H)", "ωB97M-V": 9.51, "PBE0-D3(BJ)": 9.35, "r²SCAN-D4": 9.38, "B2GP-PLYP-D3(BJ)": 9.32, "CCSD(T)": 9.46}, {"member": "e⁻ + SnMe3(NEt2) → SnMe2(NEt2)⁺ + CH3 + 2 e⁻ (X = Me)", "ωB97M-V": 8.78, "PBE0-D3(BJ)": 8.61, "r²SCAN-D4": 8.47, "B2GP-PLYP-D3(BJ)": 8.59}, {"member": "e⁻ + SnCl3(NEt2) → SnCl2(NEt2)⁺ (as loosely held pieces) + Cl + 2 e⁻ (X = Cl)", "note": "SnCl2(NEt2)⁺ has 1 stretched or broken Sn–N bond (4.79 Å), 1 stretched or broken C–C bond (2.40 Å) and 1 new C–N contact at a bonding distance (1.47 Å). Without the long bonds, its pieces are SnCl2 (Hirshfeld charge +0.12) and C4H10N (Hirshfeld charge +0.88). So this value isn't comparable with an intact ion's.", "ωB97M-V": 9.33, "PBE0-D3(BJ)": 9.35, "r²SCAN-D4": 9.4, "B2GP-PLYP-D3(BJ)": 9.22}], "agreement": {"margin": 0.05, "all methods": {"on_each_member's_sign": {"agree": 3, "disagree": 0}, "on_each_pair's_order": {"agree": 2, "disagree": 0, "too_close_to_tell": 1}}, "PBE0-D3(BJ) against ωB97M-V": {"on_each_member's_sign": {"agree": 3, "disagree": 0}, "on_each_pair's_order": {"agree": 2, "disagree": 0, "too_close_to_tell": 1}, "mean_difference": -0.103, "mean_absolute_difference_as_percent_of_the_mean_size": 1.3, "mean_absolute_difference_in_changes_between_members_as_percent_of_their_mean_size": 26.0}, "r²SCAN-D4 against ωB97M-V": {"on_each_member's_sign": {"agree": 3, "disagree": 0}, "on_each_pair's_order": {"agree": 2, "disagree": 0, "too_close_to_tell": 1}, "mean_difference": -0.123, "mean_absolute_difference_as_percent_of_the_mean_size": 1.8, "mean_absolute_difference_in_changes_between_members_as_percent_of_their_mean_size": 52.1}, "B2GP-PLYP-D3(BJ) against ωB97M-V": {"on_each_member's_sign": {"agree": 3, "disagree": 0}, "on_each_pair's_order": {"agree": 3, "disagree": 0}, "mean_difference": -0.163, "mean_absolute_difference_as_percent_of_the_mean_size": 1.8, "mean_absolute_difference_in_changes_between_members_as_percent_of_their_mean_size": 11.0}}}, {"quantity": "the threshold at 0 K of dissociative attachment, with the electron on what remains, in eV", "methods_and_checks": ["A threshold is the least energy that an electron has to bring for the parts at rest, with no barrier or resonance calculated, and a negative one means that the step gives out energy. Single points in PySCF, in a triple-zeta basis with diffuse functions (quadruple zeta for CCSD(T)), on ωB97X-D3(BJ) structures, with a shared spin–orbit shift and, unless the value is vertical, zero-point energy. A member may never have been made. Each ion has the lowest form that any start reached. Other isomers weren't searched for, and may lie lower. Thresholds of attachment aren't checked against measurements."], "members": [{"member": "e⁻ + SnH3(NEt2) → SnH2(NEt2)⁻ + H (X = H)", "ωB97M-V": 1.13, "PBE0-D3(BJ)": 1.07, "r²SCAN-D4": 1.04, "B2GP-PLYP-D3(BJ)": 1.09, "CCSD(T)": 1.11}, {"member": "e⁻ + SnMe3(NEt2) → SnMe2(NEt2)⁻ + CH3 (X = Me)", "ωB97M-V": 1.16, "PBE0-D3(BJ)": 1.14, "r²SCAN-D4": 0.87, "B2GP-PLYP-D3(BJ)": 1.08}, {"member": "e⁻ + SnCl3(NEt2) → SnCl2(NEt2)⁻ + Cl (X = Cl)", "ωB97M-V": 0.27, "PBE0-D3(BJ)": 0.31, "r²SCAN-D4": 0.3, "B2GP-PLYP-D3(BJ)": 0.19}], "agreement": {"margin": 0.05, "all methods": {"on_each_member's_sign": {"agree": 3, "disagree": 0}, "on_each_pair's_order": {"agree": 2, "disagree": 1}}, "PBE0-D3(BJ) against ωB97M-V": {"on_each_member's_sign": {"agree": 3, "disagree": 0}, "on_each_pair's_order": {"agree": 2, "disagree": 0, "too_close_to_tell": 1}, "mean_difference": -0.0133, "mean_absolute_difference_as_percent_of_the_mean_size": 4.7, "mean_absolute_difference_in_changes_between_members_as_percent_of_their_mean_size": 11.2}, "r²SCAN-D4 against ωB97M-V": {"on_each_member's_sign": {"agree": 3, "disagree": 0}, "on_each_pair's_order": {"agree": 2, "disagree": 0, "too_close_to_tell": 1}, "mean_difference": -0.117, "mean_absolute_difference_as_percent_of_the_mean_size": 16.0, "mean_absolute_difference_in_changes_between_members_as_percent_of_their_mean_size": 36.0}, "B2GP-PLYP-D3(BJ) against ωB97M-V": {"on_each_member's_sign": {"agree": 3, "disagree": 0}, "on_each_pair's_order": {"agree": 2, "disagree": 0, "too_close_to_tell": 1}, "mean_difference": -0.0667, "mean_absolute_difference_as_percent_of_the_mean_size": 7.8, "mean_absolute_difference_in_changes_between_members_as_percent_of_their_mean_size": 4.5}}}]}